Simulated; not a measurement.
{"film": "amorphous In–Ga–Zn oxide (In:Ga:Zn = 2:1:3)", "defect": "an oxygen vacancy", "method": "Plane-wave PAW DFT in VASP 6.6.1, with the potentials In_d, Ga_d_GW, Zn, O and H, at 450 eV, in a periodic amorphous cell of about 72 metal atoms, made self-consistent at the one k-point (¼, ¼, ¼). Each run begins with a rough one in PBEsol, which in a charged cell gives a BRMIX warning, as it starts from neutral atoms. Every run is a single point at a structure that r²SCAN relaxed in our DFT code, in a cell that a learned potential had quenched. A defect's structure is a minimum from a search about one site. It needn't be the lowest there, nor its charge the stable one. The cell has one defect for about 100 O, and a uniform background cancels any charge. Its O are matched to the perfect film's by the least movement, which also names any vacant site, and a distance from the defect is from the nearest of that site and its H. The O K edge is the absorption of X-rays by one O's 1s electron, in the dipole approximation, as the mean of three polarisations. The cell is made self-consistent, without spin, with a whole 1s electron or half of one taken from that O and from the cell, in the meta-GGA r²SCAN or LAK. With that density held, the empty levels are found at four special k-points. A line's energy is its level, plus the cost in total energy of the whole hole in the same functional, plus one constant for each method, which puts crystalline ZnO's highest peak at 537.6 eV, the median of seven published spectra, which span 1.1 eV. Lines are Gaussians, 1 eV wide at half height, and there are no vibrations or excitations of a second electron. Everything is for 528 to 548 eV. The edge is where the cross-section first reaches 0.25 Mb, the mean energy is weighted by it, and a peak is a maximum that stands out by 3% of the highest. An initial-state shift is the depth of r²SCAN's 1s level with no hole, less the mean in the perfect cell. For that, the levels of the half of the atoms that lie furthest from the defect are aligned with the perfect cell's. The O is the hydroxyl's, or at a vacancy the one within 4 Å whose level the vacancy changes most, up or down. It's compared with the O at the same site of the perfect film. A film's spectrum would be the mean over all its O. The initial-state shifts aren't corrected for the charged defect's periodic images or background. In, Ga and Zn count as bonded to O within 2.65, 2.35 and 2.5 Å, and to H within 2.45, 2.2 and 2.25, and H to O within 1.3.", "film's_making": "The film is modelled by 7 cubic, periodic and stoichiometric cells of 162 atoms, with no surface and no hydrogen of their own. A learned potential cooled each from a melt, at 10 K/ps from 1,900 to 700 K, at no pressure. 3 more of this film's cells were dropped for beginning to crystallise. r²SCAN relaxed the cells to zero pressure, though a cube keeps a shear stress of about 1 GPa, and aged them: it put a vacancy (neutral, and +2) or a proton at each O, or a hydride beside each metal atom, relaxed, undid that and relaxed again, and kept any form that was over 0.04 eV lower with no O–O or metal–metal bond. A wider search can still find lower ones. A sputtered or ALD film isn't made so, and its structure may differ.", "known_errors": "At three sites in r²SCAN with a whole hole, a 3×3×3 mesh in place of the four k-points changed the cross-section by 1% on average, and moved the edge and peaks by at most 0.1 eV, though a faint peak can come or go. No larger cell was tried, and no second code has repeated a spectrum.", "lab_check": "Six measured peaks of crystalline β-Ga₂O₃, In₂O₃ and Mg(OH)₂ were compared with our nearest ones. On the scale that we had fixed beforehand, from the highest peaks of ZnO and MgO, r²SCAN's with a whole hole were 1.0 eV off on average, or 30% of the peaks' spacing, which misses our bar of 15%. That matched different peaks of MgO, so after seeing the spectra we set the scale here on ZnO alone. On it the miss is 0.5 eV (15%) with a whole hole in either functional, which is no fresh test. Half a hole does as well on the oxides, but gives no separate first peak in the hydroxide. The heights weren't checked, and we found no measured spectrum of a film like these or of a defect.", "series": "O K edges: oxygen vacancies in amorphous In–Ga–Zn oxide (In:Ga:Zn = 2:1:3)", "cell": {"name": "cell 6, site 136", "atoms_with_no_defect": "In24 Ga12 Zn36 O90", "side_Å": 12.56, "film's_density_g/cm³": 6.06}, "charge": "+2", "metals_about_the_vacant_site_in_the_perfect_film": "In3Ga", "atoms_within_4_Å_of_the_defect_or_described_below,_by_their_numbers_in_this_cell,_xyz_in_Å": "the vacant site: 0.00 0.00 0.00; O 95: -0.53 -1.74 -1.25; In 2: -0.44 -0.58 2.09; In 4: -2.15 -0.35 -0.81; O 131: 1.57 0.15 1.71; O 124: 1.29 0.66 -1.95; In 0: 0.91 2.08 0.98; O 74: -0.88 1.43 1.98; Ga 24: 0.97 -1.12 -2.15; O 137: -0.14 2.63 -0.71; O 147: -2.26 -1.27 1.22; O 75: 0.51 -2.43 1.62; O 91: -1.44 0.49 -2.63; Ga 26: -0.18 1.87 -2.43; O 76: -2.89 1.44 0.02; In 18: 2.50 -1.75 1.35; O 133: 2.39 -2.12 -1.39; Zn 50: 3.04 1.32 -1.39; O 100: 2.96 2.12 0.37; In 8: -0.95 -3.71 -0.96; In 19: -2.03 3.41 -0.23", "O": "atom 95", "is": "the most changed O within 4 Å", "neighbours_(and_how_many_O_each_metal_has)": "Ga at 1.85 Å (4 O), In at 2.03 Å (4 O), In at 2.18 Å (5 O)", "from_the_defect_Å": 2.21, "in_the_perfect_film": "Ga at 1.84 Å (4 O), In at 2.01 Å (4 O), In at 2.31 Å (6 O)", "moved_from_there_Å": 0.5, "initial-state_shift_in_r²SCAN_eV": 0.4, "of_which_the_change_from_the_perfect_film_eV": 0.33, "absorption_in_the_perfect_film": {"cross-section_in_Mb_at_every_0.5_eV_from_528_eV": {"r²SCAN, whole hole": "0.00 0.00 0.00 0.00 0.01 0.08 0.21 0.35 0.46 0.54 0.66 0.79 0.91 0.89 0.83 0.79 0.73 0.67 0.68 0.65 0.62 0.63 0.61 0.53 0.45 0.37 0.33 0.32 0.32 0.33 0.32 0.35 0.40 0.44 0.47 0.51 0.52 0.49 0.46 0.45 0.42", "r²SCAN, half a hole": "0.00 0.00 0.00 0.00 0.03 0.10 0.23 0.40 0.52 0.56 0.60 0.71 0.84 0.94 1.00 1.00 0.91 0.83 0.81 0.78 0.82 0.84 0.77 0.66 0.56 0.48 0.42 0.40 0.39 0.36 0.36 0.40 0.46 0.50 0.54 0.58 0.57 0.53 0.52 0.50 0.47", "LAK, whole hole": "0.00 0.00 0.00 0.00 0.02 0.11 0.24 0.35 0.45 0.53 0.66 0.78 0.91 0.90 0.80 0.74 0.68 0.65 0.66 0.62 0.59 0.60 0.58 0.53 0.44 0.37 0.32 0.31 0.31 0.33 0.33 0.34 0.39 0.42 0.46 0.49 0.51 0.49 0.45 0.44 0.41"}, "peaks_in_eV_(and_Mb)": {"r²SCAN, whole hole": "534.2 (0.92), 545.9 (0.52)", "r²SCAN, half a hole": "535.3 (1.01), 538.3 (0.84), 545.6 (0.58)", "LAK, whole hole": "534.2 (0.93), 545.9 (0.51)"}, "edge_eV": {"r²SCAN, whole hole": 531.12, "r²SCAN, half a hole": 531.06, "LAK, whole hole": 531.04}, "mean_energy_eV": {"r²SCAN, whole hole": 538.62, "r²SCAN, half a hole": 538.73, "LAK, whole hole": 538.6}}, "absorption_with_the_defect": {"cross-section_in_Mb_at_every_0.5_eV_from_528_eV": {"r²SCAN, whole hole": "0.00 0.00 0.00 0.00 0.00 0.04 0.15 0.33 0.54 0.63 0.71 0.74 0.68 0.68 0.70 0.65 0.60 0.64 0.83 0.91 0.79 0.72 0.67 0.59 0.52 0.46 0.44 0.45 0.44 0.42 0.44 0.47 0.47 0.45 0.43 0.40 0.37 0.33 0.31 0.30 0.30", "r²SCAN, half a hole": "0.00 0.00 0.00 0.00 0.01 0.06 0.18 0.39 0.58 0.71 0.78 0.69 0.63 0.70 0.73 0.66 0.61 0.70 0.98 1.11 0.99 0.89 0.84 0.76 0.65 0.58 0.59 0.59 0.54 0.52 0.54 0.56 0.55 0.53 0.51 0.48 0.42 0.37 0.35 0.34 0.36", "LAK, whole hole": "0.00 0.00 0.00 0.00 0.01 0.06 0.17 0.34 0.55 0.62 0.69 0.71 0.65 0.66 0.70 0.65 0.59 0.61 0.79 0.88 0.77 0.70 0.65 0.57 0.51 0.46 0.43 0.44 0.44 0.41 0.43 0.45 0.45 0.43 0.42 0.39 0.36 0.33 0.30 0.29 0.29"}, "peaks_in_eV_(and_Mb)": {"r²SCAN, whole hole": "533.3 (0.75), 534.8 (0.70), 537.4 (0.91), 543.7 (0.47)", "r²SCAN, half a hole": "532.9 (0.78), 534.8 (0.73), 537.4 (1.11), 543.6 (0.56)", "LAK, whole hole": "533.3 (0.72), 535.0 (0.70), 537.4 (0.88), 543.6 (0.46)"}, "edge_eV": {"r²SCAN, whole hole": 531.32, "r²SCAN, half a hole": 531.19, "LAK, whole hole": 531.26}, "mean_energy_eV": {"r²SCAN, whole hole": 538.59, "r²SCAN, half a hole": 538.79, "LAK, whole hole": 538.55}}, "change_from_the_perfect_film_eV": {"edge": {"r²SCAN, whole hole": 0.19, "r²SCAN, half a hole": 0.13, "LAK, whole hole": 0.22}, "mean energy": {"r²SCAN, whole hole": -0.04, "r²SCAN, half a hole": 0.06, "LAK, whole hole": -0.05}}, "run_times": ["r²SCAN ground state, with core levels and field gradients, in VASP, 2 runs (161 to 162 atoms): 612 to 776 s each on 16 vCPUs (AMD EPYC, Intel Xeon).", "r²SCAN single point with a core hole, and its absorption at that density, in VASP, 2 runs (161 to 162 atoms): 1,847 to 2,036 s each on 16 vCPUs (Intel Xeon).", "r²SCAN single point with half a core hole, and its absorption at that density, in VASP, 2 runs (161 to 162 atoms): 2,064 to 2,261 s each on 16 vCPUs (AMD EPYC, Intel Xeon).", "LAK single point with a core hole, and its absorption at that density, in VASP, 2 runs (161 to 162 atoms): 2,087 to 3,859 s each on 16 vCPUs (AMD EPYC, Intel Xeon).", "LAK ground state, with core levels and field gradients, in VASP, 2 runs (161 to 162 atoms): 703 to 943 s each on 16 vCPUs (AMD EPYC)."]}